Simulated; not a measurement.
{"material": "amorphous SiO₂/largely crystalline HfO₂ with an oxide layer of 75% Ga and 25% C", "family": "dipole layers between amorphous silica and largely crystalline hafnia", "design": {"dopant": "C", "codopant": "Ga", "share": 75}, "added_cations_1e14_per_cm2": {"C": 1.81, "Ga": 5.44}, "method": "Learned potentials made this structure. NEP89 quenched the two films, and PET-MAD relaxed them, and then, with every mass set to 25 u, melted the middle of the stack at 5000 K, held it at 3200 K for 4.5 ps, cooled it to 1400 K in 9 ps and then to 100 K, and relaxed it. r²SCAN at 500 eV (PAW, Γ point, dipole correction) then relaxed it for up to 12 steps, towards 0.12 eV/Å. Atoms tagged 0 stayed where the potentials put them, and those tagged 2 moved as one body. The undoped stacks' and crystalline oxides' values were calculated beforehand in the DFT code, with the same PAW files. A threshold shift is the vacuum step of a blank, which is the same stack with a layer of HfO₂, less this stack's. In trials with C alone, no chain of bonds joined the silica to the hafnia in 12 of 16 cells. The shift of such a cell is that of two separate faces with the oxide between them, and not of a bonded gate stack. About half of the carbon was free CO₂.", "check_against_measurements": "This method missed its check: for six elements, differences between mean shifts were 0.32 V off, where 0.25 was allowed and predicting no change gives 0.44. That supports a large change's direction, and not its size. The other quantities are unchecked. No measured shift was compared for C. No measured shift was compared for Ga.", "limits": "There is no silicon channel, gate metal or fixed charge, and the layer was put at the interface by hand. The potentials have no explicit long-range electrostatics. PET-MAD's energies favour large dipoles more than r²SCAN's do, so it probably exaggerates differences between layers. The slab's free faces can set its gap. The melt's height is fixed by an assumed volume for each oxide, which the added thickness mostly repeats.", "note": "This is one small glass. Its step scatters from glass to glass by 0.6 to 1.2 V, depending on the layer, so only the mean of many is a prediction. A state's shares are as the DFT code divides it among the atoms, and another division would give other shares.", "zero_of_the_shifts": "The blank only adds HfO₂ to HfO₂, which should shift nothing, yet its vacuum step lies 0.26 ± 0.05 V from that of the stack with no layer, for an unknown cause. So the zero of these shifts is unsure by about that much, and those from the blank were mostly more negative than the measured ones.", "threshold_shift_of_all_cells_V": {"mean": 0.051, "standard_error": 0.082, "cells": 126, "mean_from_the_stack_with_no_layer": 0.314}, "r2SCAN": {"vacuum_step_hafnia_less_silica_eV": -1.41, "slab_gap_eV": 4.101, "highest_filled_state_shares": {"O": 0.94, "Si": 0.0, "Hf": 0.02, "Ga": 0.04, "C": 0.01}, "lowest_empty_state_shares": {"O": 0.56, "Si": 0.02, "Hf": 0.12, "Ga": 0.28, "C": 0.02}, "threshold_shift_V": -0.161, "largest_force_left_eV_per_angstrom": 0.098, "dopants": {"C": {"effective_coordination_number": 2.98, "oxygen_bond_angstrom": 1.289, "share_of_its_oxygens_on_Si": 0.0, "share_of_its_oxygens_on_Hf": 0.17}, "Ga": {"effective_coordination_number": 3.85, "oxygen_bond_angstrom": 1.862, "share_of_its_oxygens_on_Si": 0.05, "share_of_its_oxygens_on_Hf": 0.53}}, "Si_O_Si_bridges": 47, "oxygens_on_one_Si": 2, "O_O_bonds": 0}, "structure_from_the_learned_potentials": {"cell_angstrom": [10.5, 10.5, 29.0], "elements": "O Si Si O O Si Si O O Si O O O O O O Si Si O O O O O Si O O O O O Si O O Si Si Si O O O O O Si O Si O O Si O Si O O O O O O Si Si Si O Si O Si O O O O O Si Si Si O O O O O O O Hf O O Hf Hf O Hf O Hf O O Hf O O O Hf O O Hf O Hf O O Hf O O O O Hf O O O Hf Hf O O O Hf O Hf O Hf O O O Hf O Hf O Hf O O O Hf O O Hf O O Hf O Hf O O O Hf O O O O Ga Ga O C O Ga O O O Ga O O O O Ga C O Ga O", "tags": "011101101001001000001100111100000101100011010011010001100011010011011000122121121211212112122221111211222212211222212111211221121211122122112122111111111111111111111", "positions_angstrom": [[3.617, 1.126, 7.368], [0.259, 0.684, 11.55], [7.92, 0.584, 11.865], [7.993, 0.739, 10.237], [2.63, 7.328, 5.541], [6.965, 5.564, 11.545], [3.14, 1.35, 11.435], [6.095, 4.151, 5.778], [7.045, 6.811, 12.6], [1.507, 3.139, 6.164], [9.418, 0.23, 5.995], [2.007, 8.409, 9.914], [2.141, 4.634, 5.925], [0.182, 6.115, 5.987], [6.085, 2.798, 10.113], [10.441, 2.784, 5.831], [6.279, 2.517, 5.968], [1.749, 6.162, 6.317], [7.219, 9.412, 6.846], [8.988, 1.961, 7.918], [3.617, 10.348, 11.724], [9.419, 1.015, 12.414], [2.459, 2.173, 5.267], [8.832, 9.543, 6.947], [6.324, 4.233, 12.227], [4.693, 8.111, 11.242], [0.258, 6.826, 10.895], [1.278, 7.977, 18.111], [9.32, 8.074, 6.551], [2.61, 7.685, 8.636], [4.846, 8.746, 6.308], [6.202, 2.205, 7.567], [6.778, 5.261, 6.768], [8.116, 8.042, 12.309], [9.443, 6.507, 6.923], [0.021, 1.218, 10.028], [6.764, 1.604, 12.366], [1.699, 2.822, 7.759], [9.465, 6.393, 8.554], [7.808, 2.2, 5.516], [1.114, 8.163, 11.232], [5.973, 6.063, 10.368], [3.26, 8.761, 6.084], [9.168, 4.424, 14.257], [5.09, 1.649, 5.252], [9.194, 1.832, 6.293], [2.898, 1.609, 9.862], [3.717, 8.837, 12.305], [9.324, 9.931, 8.446], [8.474, 7.885, 10.694], [3.969, 6.852, 8.95], [2.619, 8.9, 7.562], [6.53, 4.688, 8.268], [0.344, 9.559, 11.525], [5.839, 2.767, 11.708], [3.077, 2.262, 8.395], [6.088, 8.315, 7.214], [6.265, 6.781, 6.724], [9.301, 6.574, 10.173], [1.623, 1.42, 12.156], [3.602, 1.123, 5.737], [4.256, 2.406, 11.986], [8.343, 5.433, 6.424], [1.749, 6.509, 7.924], [7.575, 9.58, 12.387], [2.239, 8.056, 12.413], [5.746, 3.326, 8.645], [9.188, 0.887, 9.143], [5.189, 7.371, 9.89], [5.972, 8.356, 8.847], [3.092, 10.142, 5.234], [4.138, 3.494, 8.495], [1.968, 0.927, 18.265], [0.334, 7.911, 21.742], [0.382, 9.662, 23.697], [1.542, 9.631, 20.109], [1.748, 9.66, 22.222], [1.603, 4.297, 18.118], [3.574, 9.694, 16.532], [6.997, 2.654, 22.241], [10.458, 7.885, 19.63], [5.586, 0.909, 21.752], [8.093, 2.641, 18.221], [6.84, 2.681, 20.03], [9.589, 4.405, 23.333], [1.845, 4.05, 13.447], [8.441, 9.658, 23.762], [0.142, 4.36, 19.508], [3.392, 1.756, 15.001], [8.108, 4.404, 21.954], [4.566, 1.664, 17.768], [6.997, 6.155, 22.24], [3.184, 9.659, 23.757], [8.443, 6.158, 23.762], [1.748, 2.66, 22.22], [6.8, 9.607, 20.094], [5.549, 8.004, 19.578], [4.046, 4.727, 18.461], [9.576, 3.814, 17.467], [7.0, 9.656, 22.236], [0.219, 1.925, 15.247], [4.307, 2.649, 20.04], [5.627, 2.654, 23.713], [5.582, 4.403, 21.754], [1.747, 6.161, 22.222], [2.863, 7.911, 21.938], [9.436, 5.996, 19.318], [8.112, 7.906, 21.949], [9.587, 7.907, 23.332], [5.636, 4.361, 19.632], [6.383, 7.586, 17.873], [5.583, 7.9, 21.754], [8.442, 2.654, 23.766], [9.589, 0.907, 23.331], [5.628, 6.152, 23.713], [2.721, 9.449, 18.452], [0.332, 4.409, 21.741], [5.549, 0.986, 19.59], [9.594, 9.813, 20.065], [4.367, 9.871, 19.488], [0.384, 2.66, 23.698], [2.966, 2.779, 18.598], [9.72, 0.604, 17.792], [4.33, 4.408, 23.335], [5.627, 9.656, 23.704], [2.538, 6.172, 18.081], [7.042, 4.42, 18.14], [2.866, 0.908, 21.936], [9.522, 2.579, 19.688], [4.33, 7.907, 23.335], [6.447, 6.177, 20.12], [2.784, 6.869, 16.233], [0.318, 0.9, 19.591], [2.862, 4.412, 21.938], [0.383, 6.158, 23.699], [2.57, 8.518, 15.213], [0.336, 0.914, 21.74], [4.332, 0.907, 23.333], [1.412, 6.12, 20.007], [1.54, 2.676, 20.105], [8.114, 0.906, 21.946], [7.985, 6.402, 17.812], [3.185, 2.659, 23.749], [3.185, 6.161, 23.754], [8.356, 0.098, 15.416], [0.936, 6.021, 14.105], [9.41, 6.219, 14.41], [4.464, 0.835, 16.114], [0.899, 9.541, 15.447], [7.451, 0.968, 15.692], [8.763, 6.483, 16.089], [8.263, 9.883, 18.772], [3.7, 7.545, 18.959], [1.234, 4.299, 15.525], [7.13, 0.785, 18.292], [9.812, 3.559, 15.672], [4.048, 8.831, 13.873], [6.228, 0.64, 15.488], [8.455, 5.333, 10.852], [9.311, 7.69, 13.332], [10.182, 0.273, 15.99], [1.337, 4.849, 14.329], [7.794, 2.15, 16.127], [1.859, 2.488, 14.58], [8.878, 8.212, 18.32]]}, "structure_after_r2SCAN": {"cell_angstrom": [10.5, 10.5, 29.0], "elements": "O Si Si O O Si Si O O Si O O O O O O Si Si O O O O O Si O O O O O Si O O Si Si Si O O O O O Si O Si O O Si O Si O O O O O O Si Si Si O Si O Si O O O O O Si Si Si O O O O O O O Hf O O Hf Hf O Hf O Hf O O Hf O O O Hf O O Hf O Hf O O Hf O O O O Hf O O O Hf Hf O O O Hf O Hf O Hf O O O Hf O Hf O Hf O O O Hf O O Hf O O Hf O Hf O O O Hf O O O O Ga Ga O C O Ga O O O Ga O O O O Ga C O Ga O", "tags": "011101101001001000001100111100000101100011010011010001100011010011011000122121121211212112122221111211222212211222212111211221121211122122112122111111111111111111111", "positions_angstrom": [[3.617, 1.126, 7.368], [0.285, 0.765, 11.525], [7.938, 0.669, 11.838], [8.005, 0.799, 10.216], [2.63, 7.328, 5.541], [7.001, 5.629, 11.556], [3.168, 1.433, 11.414], [6.095, 4.151, 5.778], [7.086, 6.908, 12.572], [1.507, 3.139, 6.164], [9.418, 0.23, 5.995], [2.049, 8.416, 9.93], [2.141, 4.634, 5.925], [0.182, 6.115, 5.987], [6.109, 2.845, 10.119], [10.441, 2.784, 5.831], [6.279, 2.517, 5.968], [1.749, 6.162, 6.317], [7.219, 9.412, 6.846], [8.988, 1.961, 7.918], [3.686, 10.44, 11.637], [9.44, 1.09, 12.379], [2.459, 2.173, 5.267], [8.832, 9.543, 6.947], [6.352, 4.304, 12.244], [4.717, 8.145, 11.196], [0.271, 6.911, 10.898], [1.53, 8.195, 17.821], [9.32, 8.074, 6.551], [2.61, 7.685, 8.636], [4.846, 8.746, 6.308], [6.202, 2.205, 7.567], [6.778, 5.261, 6.768], [8.128, 8.149, 12.227], [9.443, 6.507, 6.923], [0.043, 1.261, 9.996], [6.794, 1.689, 12.36], [1.699, 2.822, 7.759], [9.465, 6.393, 8.554], [7.808, 2.2, 5.516], [1.142, 8.24, 11.248], [5.989, 6.078, 10.376], [3.26, 8.761, 6.084], [9.264, 4.599, 13.973], [5.09, 1.649, 5.252], [9.194, 1.832, 6.293], [2.884, 1.64, 9.854], [3.801, 8.948, 12.229], [9.324, 9.931, 8.446], [8.475, 7.952, 10.619], [3.969, 6.852, 8.95], [2.619, 8.9, 7.562], [6.53, 4.688, 8.268], [0.384, 9.646, 11.488], [5.862, 2.847, 11.71], [3.077, 2.262, 8.395], [6.088, 8.315, 7.214], [6.265, 6.781, 6.724], [9.324, 6.63, 10.162], [1.657, 1.495, 12.143], [3.602, 1.123, 5.737], [4.272, 2.498, 11.959], [8.343, 5.433, 6.424], [1.749, 6.509, 7.924], [7.56, 9.666, 12.324], [2.293, 8.224, 12.436], [5.746, 3.326, 8.645], [9.208, 0.898, 9.133], [5.198, 7.367, 9.871], [5.972, 8.356, 8.847], [3.092, 10.142, 5.234], [4.138, 3.494, 8.495], [2.204, 1.129, 18.008], [0.598, 8.117, 21.458], [0.646, 9.868, 23.413], [1.792, 9.834, 19.837], [2.012, 9.867, 21.938], [1.843, 4.49, 17.824], [3.71, 9.882, 16.266], [7.261, 2.86, 21.956], [10.72, 8.092, 19.347], [5.85, 1.115, 21.468], [8.348, 2.818, 17.962], [7.096, 2.877, 19.75], [9.853, 4.611, 23.048], [2.041, 4.258, 13.177], [8.705, 9.864, 23.478], [0.396, 4.556, 19.224], [3.544, 2.025, 14.829], [8.372, 4.61, 21.67], [4.794, 1.828, 17.503], [7.261, 6.361, 21.956], [3.448, 9.865, 23.472], [8.707, 6.364, 23.478], [2.012, 2.866, 21.935], [7.062, 9.807, 19.816], [5.794, 8.212, 19.304], [4.296, 4.926, 18.194], [9.8, 3.998, 17.198], [7.264, 9.862, 21.952], [0.356, 2.124, 14.973], [4.565, 2.852, 19.755], [5.891, 2.86, 23.428], [5.846, 4.61, 21.47], [2.011, 6.367, 21.938], [3.127, 8.117, 21.654], [9.697, 6.195, 19.068], [8.376, 8.112, 21.664], [9.851, 8.113, 23.048], [5.891, 4.561, 19.348], [6.626, 7.804, 17.61], [5.847, 8.106, 21.469], [8.706, 2.86, 23.481], [9.853, 1.113, 23.047], [5.892, 6.358, 23.429], [2.974, 9.647, 18.202], [0.596, 4.615, 21.456], [5.791, 1.184, 19.308], [9.85, 10.023, 19.774], [4.626, 10.064, 19.226], [0.648, 2.866, 23.414], [3.216, 2.982, 18.321], [9.928, 0.857, 17.523], [4.594, 4.614, 23.05], [5.89, 9.862, 23.419], [2.794, 6.357, 17.816], [7.283, 4.603, 17.868], [3.13, 1.114, 21.652], [9.778, 2.787, 19.433], [4.594, 8.113, 23.05], [6.728, 6.378, 19.825], [2.968, 6.99, 15.953], [0.565, 1.111, 19.312], [3.125, 4.619, 21.654], [0.647, 6.364, 23.414], [2.663, 8.649, 14.985], [0.6, 1.12, 21.456], [4.596, 1.113, 23.048], [1.672, 6.329, 19.717], [1.802, 2.894, 19.825], [8.378, 1.112, 21.661], [8.202, 6.587, 17.604], [3.449, 2.865, 23.465], [3.449, 6.367, 23.469], [8.503, 0.286, 15.195], [1.058, 6.206, 13.808], [9.569, 6.373, 14.2], [4.616, 1.01, 15.852], [1.027, 9.73, 15.191], [7.614, 1.18, 15.441], [9.036, 6.599, 15.912], [8.505, 10.074, 18.489], [3.954, 7.749, 18.671], [1.348, 4.49, 15.226], [7.366, 0.972, 18.012], [9.9, 3.725, 15.385], [4.219, 8.981, 13.764], [6.39, 0.877, 15.234], [8.487, 5.403, 10.871], [9.38, 7.867, 13.192], [10.338, 0.481, 15.715], [1.489, 5.043, 14.04], [7.977, 2.372, 15.849], [2.005, 2.718, 14.371], [9.129, 8.403, 18.06]]}, "run_times": ["melt and quench of 2 cells with the learned potential PET-MAD, 64 runs (165 atoms): 2,053 to 5,381 s each on 4 vCPUs (AMD EPYC, Intel Xeon).", "r²SCAN relaxation, 126 runs (165 atoms): 139 to 1,157 s each on 16 vCPUs (AMD EPYC, Intel Xeon).", "HSE06 single point, 4 runs (165 atoms): 400 to 751 s each on 16 vCPUs (AMD EPYC, Intel Xeon)."]}